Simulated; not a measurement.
{"formula": "YVO4", "space_group": "I4_1/a", "property": "quasiparticle band gap", "method": {"name": "G₀W₀ from r²SCAN with the DFT code's correction for the incomplete basis, without phonons or spin–orbit coupling, but for the values that name the coupling", "program": "The DFT code, with the basis correction from", "known_error": "In our tests on 28 compounds of Ti, V or Cr, G₀W₀ from r²SCAN with the basis correction and the self-energy's diagonal alone missed 9 measured band gaps by 0.3 eV on average (by 6% in the median) and by 0.9 at worst, and was too wide in 7 and too narrow in 2. It lay from 0.27 eV below to 2.61 eV above the 19 measured optical gaps, which excitons can lower, and differed from them by 32% in the median. Spin–orbit coupling was included in 24 of those tests."}, "notes": ["For the gap with spin–orbit coupling, each band edge is moved as the coupling moves it in r²SCAN.", "Excitons absorb light below this gap: by some tens of meV in a covalent semiconductor, by up to several tenths of an eV in an oxide, and by 1 to 4 eV where molecular ions or separate groups, such as NO₂⁻ or VO₄³⁻, hold them.", "Coordinates of k are in the reciprocal axes of the conventional cell.", "The remaining notes are on the crystal's structure and ground state.", "A real form can lie above another if it is made at high pressure or temperature. DFT can also misrank two forms, as r²SCAN puts rutile above anatase, and hcp Co above bcc."], "values": {"band_gap_eV": 4.55, "gap_type": "direct, or nearly so", "valence_top_at": "Γ", "conduction_bottom_at": "Γ", "least_direct_gap_eV": 4.55, "numerical_error_eV": 0.25, "quasiparticle_weight_at_valence_top": 0.74, "quasiparticle_weight_at_conduction_bottom": 0.74, "gap_between_the_same_states_in_r²SCAN_eV": 3.17, "gap_between_the_same_states_with_bare_exchange_eV": 15.7, "band_gap_with_spin_orbit_eV": 4.55, "least_direct_gap_with_spin_orbit_eV": 4.55}, "measured": ["Measured on YVO4 (zircon, I41/amd): band gap 3.8 eV (single crystal, optical absorption and reflectance).", "Measured on YVO4 (I41/amd): band gap 3.8 eV.", "Measured on YVO4 (I41/amd): band gap 3.78 eV (optical absorption).", "Measured on YVO4 (I41/amd): band gap 3.5 eV (host of activated phosphor).", "Measured on YVO4 (I41/amd): band gap 3.7 eV (phosphor host, Eu activated)."], "structure": {"origin_choice": 2, "cell": {"a": 5.028, "c": 11.203}, "sites": [["Y", "4a", 0, 0.25, 0.125], ["V", "4b", 0, 0.25, 0.625], ["O", "16f", 0.1446, 0.0034, 0.2946]], "relaxed_in": "r²SCAN", "starting_structure": "a calculated one from the Open Quantum Materials Database"}, "ground_state": {"method": "r²SCAN", "program": "dft", "energy_above_hull_meV_per_atom": 24, "band_gap_eV": 3.17, "magnetic_order": "none"}, "notes_on_the_results": {"notes": ["Other k-points, in another valley or along a flat band, lie so near an edge in energy that whether the gap is direct is too close to tell. Taken at face value, the valence band is 0.03 eV lower at a point near k = (0, 0, 0.5) than at Γ, and the conduction band is 0.03 eV higher at a point near k = (0, 0, 0.5) than at Γ.", "On 32 k-points, with the screening and the empty bands cut off at 100 eV, G₀W₀'s gap is an unconverged 4.86 eV between the final edge states. Extrapolating the mesh, from 16 and 32 points, changes that by −0.01 eV. The DFT code's own correction for the incomplete basis, taken from two further runs on that finer mesh, one without it and one with it and with the program's own choice of bands and screening cutoff, changes it by −0.31 eV. The numerical error is about ±0.25 eV, mostly from the basis. The basis's share of that error isn't measured for this crystal, but is taken as 40% of the correction, and at least 0.25 eV.", "The compact d levels of V converge very slowly with the basis in GW, so where they form a band edge, the gap rests on the DFT code's correction for that basis, and may be off by a few tenths of an eV. Its accuracy isn't established for V, where the error may be larger.", "Spin–orbit coupling changes r²SCAN's gap by under 0.02 eV.", "As is usual, this G₀W₀ takes only the self-energy's diagonal, and linearises the quasiparticle equation. The weights Z are from the runs without the basis correction.", "The DFT code gives the quasiparticle levels and their correction for the basis, and our own scripts extrapolate them in k-points and interpolate them onto a denser mesh of k-points.", "The remaining notes are on the crystal's structure and ground state.", "The crystal's relaxation began in space group C2/c with 12 atoms in the primitive cell, and ended within 0.03 Å of the higher symmetry of space group I4_1/a.", "The crystal lies 24 meV per atom above another structure of this formula, a measured one (COD 9009764) in space group I4_1/amd."]}, "run_times": {"this_property": ["G₀W₀@r²SCAN quasiparticle energies with their ground state, 2 runs (12 atoms, 370 bands, 100 eV screening cutoff): 20 s (16 k-points) and 44 s (32 k-points) on 4 vCPUs (Intel Xeon).", "r²SCAN single point with band energies (12 atoms, 75 k-points, bands at 5 k-points): 6 s on 4 vCPUs (Intel Xeon).", "G₀W₀@r²SCAN quasiparticle energies without the basis correction, with their ground state (12 atoms, 32 k-points, 370 bands, 100 eV screening cutoff): 57 s on 4 vCPUs (Intel Xeon).", "G₀W₀@r²SCAN quasiparticle energies with the basis correction, with their ground state (12 atoms, 32 k-points, 281 bands, 101 eV screening cutoff): 61 s on 4 vCPUs (Intel Xeon).", "r²SCAN+SOC single point with band energies (12 atoms, 75 k-points, with a search for the band edges over many further k-points): 9 s on 16 vCPUs (AMD EPYC).", "Together these used 15 vCPU-minutes."]}}